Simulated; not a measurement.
{"formula": "La0.25Y0.75VO4", "space_group": "I4_1/amd", "property": "random alloy", "of": {"alloy": "La1-xYxVO4", "x": 0.75}, "method": {"name": "r²SCAN on a special quasirandom cell of 96 atoms, at 0 K and without the entropy of mixing; the gap is HSE06's without spin–orbit coupling, self-consistent on one k-point, plus what a dense mesh adds in the end members, and with degenerate band edges averaged", "program": "The DFT code, and icet 4.0 for the arrangement"}, "notes": ["A point with no name holds a band edge of an end member, and in the alloy may lie on a valley's slope.", "In our tests two codes' mixing energies differed by up to 1.3 meV per atom, which here would be 0.04 eV in the interaction parameter.", "The cell holds only 4 La atoms, so it is a rough stand-in for a random alloy, above all for the bowing.", "The distances are means over each shared site's 8 nearest atoms.", "Coordinates of k are in the reciprocal axes of the conventional cell."], "caution": "Some of these results are doubtful; see the notes after them.", "values": {"band_gap_eV": 4.5, "band_gap_with_spin_orbit_eV": 4.5, "gap_type": null, "valence_top_at": "Γ", "conduction_bottom_at": "Γ", "gaps_to_the_conduction_edge_at_other_points_eV": {"near k = (0, 0, 0.19)": 4.64}, "bowing_at_this_x_eV": 0.11, "end_members_gaps_in_this_structure_eV": {"LaVO4": 4.58, "YVO4": 4.49}, "mixing_energy_meV_per_atom": 6.9, "interaction_parameter_eV_per_shared_site": 0.219, "formation_energy_eV_per_atom": -3.285, "density_g_per_cm3": 4.35, "volume_Å3_per_atom": 13.77, "volume_above_vegards_law_percent": 0.0, "mean_nearest_neighbour_distances_Å": {"La–O": 2.48, "Y–O": 2.38}}, "structure": {"origin_choice": 2, "cell": {"a": 7.214, "c": 6.351}, "sites": [[{"La": 0.25, "Y": 0.75}, "4a", 0, 0.75, 0.125], ["V", "4b", 0, 0.25, 0.375], ["O", "16h", 0, 0.0678, 0.2034]], "relaxed_in": "r²SCAN", "starting_structure": "one between the relaxed LaVO4 and YVO4, both begun in the structure of LaVO4, which is a calculated one from the Materials Project"}, "ground_state": {"method": "r²SCAN", "program": "dft", "energy_above_hull_meV_per_atom": 7}, "notes_on_the_results": {"notes": ["The direct and indirect gaps are too close to tell which is the smaller.", "The structure is the supercell's average, in LaVO4's symmetry, and the atoms lie up to 0.13 Å from its sites. A learned potential took the relaxation's first steps, and DFT finished it.", "The formation energy is relative to double hcp La, hcp Y (ferromagnetic in r²SCAN, unlike the real metal; the moments lower it by about 40 meV per atom), bcc V and O₂ molecules.", "The LaVO₄ on the hull lies 10 meV per atom below a measured form, which is in space group P2_1/c (COD 2300278).", "Another structure of this formula, one built by analogy with a form of GdY₃V₄O₁₆, in space group C222, lies 2 meV per atom above the crystal, which counts as a tie, and has nearly the same volume."], "on_the_method": {"known_error": "In our tests on 35 oxides of early transition metals to which it gave over 4 eV, HSE06's gap was always wider than the measured one, mostly an edge of absorption, by 1.0 eV on average."}}, "run_times": {"this_property": ["r²SCAN single point, 6 runs (12 atoms): from 4 s (6×6×6 k-mesh) to 9 s (4×4×4 k-mesh) on 4 vCPUs (AMD EPYC), summing to 41 s.", "r²SCAN relaxation, 2 runs (12 atoms, 6 steps): 5 s (45 k-points) and 12 s (4×4×4 k-mesh) on 4 vCPUs (AMD EPYC).", "r²SCAN relaxation (96 atoms, 2×2×2 k-mesh, 4 steps): 62 s on 16 vCPUs (AMD EPYC).", "r²SCAN single point with band energies, 7 runs (12 atoms): from 5 s (45 k-points, bands at 22 k-points) to 10 s (4×4×4 k-mesh, bands at 60 k-points) on 4 vCPUs (AMD EPYC), summing to 48 s.", "r²SCAN single point with band energies (96 atoms, 1 k-point, bands at 6 k-points): 29 s on 16 vCPUs (AMD EPYC).", "The learned potential PET-OMat, first guess at the structure, which DFT may not use (12 atoms): 12 s on 4 vCPUs (AMD EPYC).", "The learned potential PET-MAD, relaxations of the shaken end members, with the choice of their supercell (96 atoms): 53 s on 4 vCPUs (Intel Xeon).", "HSE06 single point with band energies, 4 runs (12 atoms, bands at 3 k-points): from 13 s (32 k-points) to 24 s (2×2×2 k-mesh) on 16 vCPUs (AMD EPYC), summing to 76 s.", "icet and the learned potential PET-MAD, search for a special quasirandom structure, and its relaxation to start DFT from (96 atoms): 51 s on 4 vCPUs (Intel Xeon).", "r²SCAN+SOC single point with band energies, 2 runs (12 atoms, 2×2×2 k-mesh, bands at 3 k-points): 8 to 10 s each on 4 vCPUs (AMD EPYC).", "HSE06 single point with unfolded bands (96 atoms, 1 k-point, bands at 3 k-points): 22 min on 16 vCPUs (AMD EPYC).", "Together these used 6.9 vCPU-hours.", "Its runs, timed or not, include those on its pure end members."]}}